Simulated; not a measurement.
{"formula": "BaIrSi", "space_group": "P4/nmm", "property": "Bader charges", "method": {"name": "r²SCAN+rVV10, with Bader's analysis of the density", "program": "our DFT code", "known_error": "In our tests on over 100 crystals, our DFT code's and VASP's mean charges of an element differed by 0.01 e in the median, and by about 0.3 e at most, in perchlorates, where our DFT code's match a calculation with all the electrons."}, "notes": ["A Bader charge is not an oxidation state: in a salt it's usually smaller, and in an alloy it also counts how the atoms share the space.", "Our own script averages the atoms' charges, and gives any maximum of the density on a bond between two like atoms of a non-metal or metalloid to those atoms.", "Electrons between the atoms, as in an electride, count as an atom's unless the density has a maximum there.", "The values leave out spin–orbit coupling."], "caution": "The crystal's structure or ground state is in some doubt; see the notes after the results.", "structure": {"origin_choice": 2, "cell": {"a": 4.112, "c": 9.768}, "sites": [["Ba", "2c", 0.25, 0.25, 0.2941], ["Ir", "2a", 0.75, 0.25, 0], ["Si", "2c", 0.25, 0.25, 0.8764]], "relaxed_in": "r²SCAN+rVV10", "starting_structure": "a calculated one from the Open Quantum Materials Database"}, "values": {"mean_charges_e": {"Ba": 1.0, "Ir": -1.53, "Si": 0.53}, "mean_basin_volumes_Å3": {"Ba": 38.6, "Ir": 22.6, "Si": 21.4}}, "ground_state": {"method": "r²SCAN+rVV10", "program": "our DFT code", "energy_above_hull_meV_per_atom": 0, "magnetic_order": "antiferromagnetic"}, "notes_on_the_results": {"notes": ["The remaining notes are on the crystal's structure and ground state.", "Each spin is spread over several atoms or lies between them. The spin density's absolute value adds up to 0.36 μB per formula unit, and the moments within atomic spheres, without their signs, to 0.05. The state that counts as parallel spins has a net moment of 0.35 μB per formula unit. DFT often gives a metal weak moments that the real one lacks, so this one's may not be real.", "A further run with spin–orbit coupling ended with markedly other moments than the ground state's, which may or may not be the coupling's doing."]}, "run_times": {"this_property": ["Our DFT code, r²SCAN+rVV10 single point with Bader charges (12 atoms, 288 k-points, spin-polarised): 5.1 min on 4 vCPUs (Intel Xeon).", "Our DFT code, r²SCAN+rVV10 single point with Bader charges (12 atoms, 288 k-points, spin-polarised): 81 s on 16 vCPUs (Intel Xeon).", "Together these used 42 vCPU-minutes."]}}